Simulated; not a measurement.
{"formula": "Zn2SeS", "space_group": "P3m1", "property": "spontaneous polarisation and its reversal", "method": {"name": "r²SCAN, by the Berry phase along a path from a relaxed non-polar structure, at 0 K", "program": "The DFT code, with our own scripts for that structure, the path, the branch and the barrier", "known_error": "In our tests on 22 ferroelectric phases, the polarisation at 0 K was typically 28% from the one measured at finite temperature and usually too high, by half or more in all five with barriers under 5 meV per atom. At worst it was 6.6 times the measured one in SrBi₂Ta₂O₉ and 3.5 times in Sn₂P₂S₆, or 1.9 and 2.3 times other published values, which we took up only after seeing those misses. No measurement tests the barrier or the field."}, "notes": ["The polarisation is the change from the reference, a non-polar structure halfway to the reversed crystal, on the one branch that the Berry phase follows over 6 points of a path from there to the crystal, which are interpolated and not relaxed. It is the charge that this route carries, and one that moves other atoms, or turns whole molecules, can give another size or the opposite sign.", "The reference was relaxed with its symmetry held, and is given with its own axes, origin and order of sites.", "The shifts of the crystal's sites run from the reference to the crystal, and are measured from the mean of the S atoms.", "The reference is the top of the path. Another route could be easier.", "The ideal field comes from the path's steepest slope of the energy against the polarisation, with the whole crystal turning over at once. Real crystals switch at far lower fields, by moving the walls between domains, if they don't break down first.", "The search went on to far references, which take a large shear, or a shift of over 1.2 Å for some atom or 0.56 Å as a root mean square.", "Of two far references that were found, DFT was given only the one that a learned potential, PET-OMat, chose after relaxing each itself. No value here is the potential's.", "The remaining notes are on the crystal's structure and ground state.", "The gap in r²SCAN is typically 20 to 30% too narrow, by our tests."], "caution": "The crystal's structure or ground state is in some doubt; see the notes after the results.", "structure": {"cell": {"a": 3.903, "c": 6.411}, "sites": [["Zn", "1a", 0, 0, 0], ["Zn", "1b", "1/3", "2/3", 0.4775], ["Se", "1a", 0, 0, 0.6166], ["S", "1b", "1/3", "2/3", 0.1136]], "relaxed_in": "r²SCAN", "starting_structure": "a calculated one from the Open Quantum Materials Database"}, "values": {"spontaneous_polarisation_μC_per_cm2": 60.5, "switching_barrier_upper_bound_meV_per_atom": 192, "polar_well_depth_upper_bound_meV_per_atom": 192, "ideal_switching_field_upper_bound_MV_per_cm": 39.0, "its_components_along_the_axes_μC_per_cm2": {"c": -60.5}, "quanta_between_branches_μC_per_cm2": {"c": 121}, "shifts_along_the_polarisation_Å": {"Zn1": 0.73, "Zn2": 0.87, "Se": -0.02, "S": 0.0}, "reference_band_gap_eV": 1.34, "reference_energy_above_the_crystal_meV_per_atom": 192, "reference_structure": {"space_group": "P-6m2", "cell": {"a": 4.056, "c": 6.016}, "sites": [["Zn", "1a", 0, 0, 0], ["Zn", "1d", "1/3", "2/3", 0.5], ["Se", "1b", 0, 0, 0.5], ["S", "1c", "1/3", "2/3", 0]]}}, "ground_state": {"method": "r²SCAN", "program": "dft", "energy_above_hull_meV_per_atom": 16, "magnetic_order": "none"}, "notes_on_the_results": {"notes": ["The path has a gap at every point that was calculated.", "A far one, in space group P4/mmm, lies 320 meV per atom above the crystal. It gives no polarisation, since it has no gap, or one under 0.15 eV, in r²SCAN (whose gaps are usually too narrow).", "The remaining notes are on the crystal's structure and ground state.", "Another structure of this formula, one from the Materials Project in space group P-4m2, lies 6 meV per atom below the crystal."]}, "run_times": {"this_property": ["r²SCAN relaxation, 5 runs (4 atoms): from 5 s (144 k-points, 2 steps) to 11 s (490 k-points, 4 steps) on 4 vCPUs (AMD EPYC), summing to 44 s.", "r²SCAN relaxation (4 atoms, 2,916 k-points, 5 steps): 10 s on 16 vCPUs (AMD EPYC).", "r²SCAN single point with band energies, 2 runs (4 atoms, 144 k-points): 5 s (bands at 4 k-points) and 8 s (bands at 74 k-points) on 4 vCPUs (AMD EPYC).", "r²SCAN single point with Berry-phase polarisation, 6 runs (4 atoms, 486 k-points): 13 to 16 s each on 4 vCPUs (AMD EPYC), summing to 87 s.", "The learned potential PET-OMat, screening of polarisation-switching paths (4 atoms, 2 paths): 11 s on 4 vCPUs (AMD EPYC).", "Together these used 13 vCPU-minutes."]}}